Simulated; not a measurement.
{"series": "Core levels after adsorption of benzotriazole on the metals, nitrides and oxides that meet in selective deposition", "what_changes": "the surface", "about": "These values are gathered from the members' own records, and the series may have further members that aren't given here. A pair of members is compared in the methods that have both. The methods disagree on it if two put it in opposite orders, each by more than any stated margin, and it's otherwise too close to tell if one is within that margin. Signs are counted likewise. A percentage is null where the mean size is within the margin. Agreement between methods doesn't show that they're right.", "quantities": [{"quantity": "N 1s binding energy from the Fermi level, in eV", "methods_and_checks": ["Plane-wave PAW DFT in VASP 6.6.1, as the difference of total energies with and without a core hole, corrected on a surface for the hole's periodic images. Each functional takes the same structure, which r²SCAN+rVV10 in our DFT code relaxed, mostly from a learned potential's proposal. Each element's binding energies are tied to one measured line, so the functionals' agreement on their size shows little, and it's their changes between members that test them. The runs have a frozen core, and on our test molecules r²SCAN's 2p shifts of Al, Si, P and S were on average 6 to 7% larger than all-electron PySCF's, by up to 0.6 eV, and some metals' were off by as large a share or more. A small shift whose initial- and final-state parts nearly cancel can be off by a larger one. A member with unlike atoms of an element gives the sort that its note names. Unless the quantity names an element, that atom can be of another element from one member to the next, as the one that binds comes first. Outside metals each face has its own zero, its vacuum level, so a change of binding energy between faces includes that of their potentials, and spectra wouldn't show it as it stands. Members can differ in their site and coverage, and their own records have the known errors."], "members": [{"member": "bare Cu(111)", "note": "1s of N in benzotriazole, bonded to 2 N, and to Cu of the surface; its sort is unchecked against measurements", "r²SCAN": 400.03, "RPBE": 399.97, "PBEsol": 400.19}, {"member": "bare Co(0001)", "note": "1s of N in benzotriazole, bonded to N and C, and to 2 Co of the surface; its sort is unchecked against measurements", "r²SCAN": 399.56, "RPBE": 399.5, "PBEsol": 399.66}, {"member": "bare Ru(0001)", "note": "1s of N in benzotriazole, bonded to N and C, and to 2 Ru of the surface; its sort is unchecked against measurements", "r²SCAN": 398.86, "RPBE": 398.88, "PBEsol": 399.07}, {"member": "Ru(0001), with a quarter layer of O in hcp hollows (2×2)", "note": "1s of N in benzotriazole, bonded to 2 N, and to 2 Ru of the surface; its sort is unchecked against measurements", "r²SCAN": 400.41, "RPBE": 400.42, "PBEsol": 400.65}, {"member": "bare Mo(110)", "note": "1s of N in benzotriazole, bonded to C and N, and to 2 Mo of the surface; its sort is unchecked against measurements", "r²SCAN": 399.4, "RPBE": 399.42, "PBEsol": 399.62}, {"member": "Mo(110), with half a layer of O in threefold hollows (2×1)", "note": "1s of N in benzotriazole, bonded to N and C, and to 2 Mo of the surface; its sort is unchecked against measurements", "r²SCAN": 399.63, "RPBE": 399.64, "PBEsol": 399.86}, {"member": "bare W(110)", "note": "1s of N in benzotriazole, bonded to C and N, and to 2 W of the surface; its sort is unchecked against measurements", "r²SCAN": 399.58, "RPBE": 399.6, "PBEsol": 399.79}, {"member": "bare TiN(100)", "note": "1s of N in benzotriazole, bonded to 2 N, and to Ti of the surface; its sort is unchecked against measurements", "r²SCAN": 399.67, "RPBE": 399.65, "PBEsol": 399.89}]}, {"quantity": "shift from free benzotriazole's N bonded to 2 N, in eV", "methods_and_checks": ["Plane-wave PAW DFT in VASP 6.6.1, as the difference of total energies with and without a core hole, corrected on a surface for the hole's periodic images. Each functional takes the same structure, which r²SCAN+rVV10 in our DFT code relaxed, mostly from a learned potential's proposal. Each element's binding energies are tied to one measured line, so the functionals' agreement on their size shows little, and it's their changes between members that test them. The runs have a frozen core, and on our test molecules r²SCAN's 2p shifts of Al, Si, P and S were on average 6 to 7% larger than all-electron PySCF's, by up to 0.6 eV, and some metals' were off by as large a share or more. A small shift whose initial- and final-state parts nearly cancel can be off by a larger one. A member with unlike atoms of an element gives the sort that its note names. Unless the quantity names an element, that atom can be of another element from one member to the next, as the one that binds comes first. Outside metals each face has its own zero, its vacuum level, so a change of binding energy between faces includes that of their potentials, and spectra wouldn't show it as it stands. Members can differ in their site and coverage, and their own records have the known errors."], "members": [{"member": "bare Cu(111)", "note": "1s of N in benzotriazole, bonded to 2 N, and to Cu of the surface; counted from free benzotriazole's N bonded to 2 N; its sort is unchecked against measurements", "r²SCAN": -1.27, "RPBE": -1.42, "PBEsol": -1.11}, {"member": "bare Co(0001)", "note": "1s of N in benzotriazole, bonded to 2 N, and to Co of the surface; counted from free benzotriazole's N bonded to 2 N; its sort is unchecked against measurements", "r²SCAN": -1.81, "RPBE": -1.78, "PBEsol": -1.49}, {"member": "bare Ru(0001)", "note": "1s of N in benzotriazole, bonded to 2 N, and to Ru of the surface; counted from free benzotriazole's N bonded to 2 N; its sort is unchecked against measurements", "r²SCAN": -1.9, "RPBE": -1.91, "PBEsol": -1.65}, {"member": "Ru(0001), with a quarter layer of O in hcp hollows (2×2)", "note": "1s of N in benzotriazole, bonded to 2 N, and to 2 Ru of the surface; counted from free benzotriazole's N bonded to 2 N; its sort is unchecked against measurements", "r²SCAN": -0.54, "RPBE": -0.56, "PBEsol": -0.27}, {"member": "bare Mo(110)", "note": "1s of N in benzotriazole, bonded to 2 N, and to Mo of the surface; counted from free benzotriazole's N bonded to 2 N; its sort is unchecked against measurements", "r²SCAN": -2.42, "RPBE": -2.45, "PBEsol": -2.19}, {"member": "Mo(110), with half a layer of O in threefold hollows (2×1)", "note": "1s of N in benzotriazole, bonded to 2 N, and to 2 Mo of the surface; counted from free benzotriazole's N bonded to 2 N; its sort is unchecked against measurements", "r²SCAN": -1.04, "RPBE": -1.09, "PBEsol": -0.82}, {"member": "bare W(110)", "note": "1s of N in benzotriazole, bonded to 2 N, and to W of the surface; counted from free benzotriazole's N bonded to 2 N; its sort is unchecked against measurements", "r²SCAN": -2.11, "RPBE": -2.18, "PBEsol": -1.99}, {"member": "bare TiN(100)", "note": "1s of N in benzotriazole, bonded to 2 N, and to Ti of the surface; counted from free benzotriazole's N bonded to 2 N; its sort is unchecked against measurements", "r²SCAN": -3.78, "RPBE": -3.72, "PBEsol": -3.43}, {"member": "β-Si₃N₄(0001) with 6.0 NH₂ and 6.0 NH per nm²", "note": "1s of N in benzotriazole (which has no bond to the surface), bonded to 2 N; counted from free benzotriazole's N bonded to 2 N; its sort is unchecked against measurements", "r²SCAN": -1.69, "HSE06": -1.69, "PBEsol": -1.71}, {"member": "hydroxylated α-Al₂O₃(0001), with 15.3 bridging OH per nm²", "note": "1s of N in benzotriazole (which has no bond to the surface), bonded to 2 N; counted from free benzotriazole's N bonded to 2 N; its sort is unchecked against measurements", "r²SCAN": -1.26, "HSE06": -1.26, "PBEsol": -1.28}, {"member": "hydroxylated monoclinic HfO₂(-111), with 2.3 terminal OH and 2.3 bridging OH per nm²", "note": "1s of N in benzotriazole, bonded to 2 N, and to Hf of the surface; counted from free benzotriazole's N bonded to 2 N; its sort is unchecked against measurements", "r²SCAN": -0.11, "HSE06": -0.11, "PBEsol": -0.13}, {"member": "amorphous SiO₂ with 4.1 OH per nm²", "note": "1s of N in benzotriazole (which has no bond to the surface), bonded to 2 N; counted from free benzotriazole's N bonded to 2 N; its sort is unchecked against measurements", "r²SCAN": 0.21, "HSE06": 0.19, "PBEsol": 0.17}, {"member": "α-cristobalite SiO₂(101) with 4.9 single silanols per nm²", "note": "1s of N in benzotriazole (which has no bond to the surface), bonded to 2 N; counted from free benzotriazole's N bonded to 2 N; its sort is unchecked against measurements", "r²SCAN": 0.18, "HSE06": 0.16, "PBEsol": 0.16}, {"member": "amorphous SiO₂ with 4.1 Si–CH₃ per nm²", "note": "1s of N in benzotriazole (which has no bond to the surface), bonded to 2 N; counted from free benzotriazole's N bonded to 2 N; its sort is unchecked against measurements", "r²SCAN": -1.27, "HSE06": -1.28, "PBEsol": -1.33}, {"member": "α-cristobalite SiO₂(101) with 2.4 OSiMe₃ and 2.4 OH per nm²", "note": "1s of N in benzotriazole (which has no bond to the surface), bonded to 2 N; counted from free benzotriazole's N bonded to 2 N; its sort is unchecked against measurements", "r²SCAN": -0.59, "HSE06": -0.6, "PBEsol": -0.61}], "agreement": {"margin": 0.1, "all methods": {"on_each_member's_sign": {"agree": 15, "disagree": 0}, "on_each_pair's_order": {"agree": 97, "disagree": 1, "too_close_to_tell": 7}}, "PBEsol against r²SCAN": {"on_each_member's_sign": {"agree": 15, "disagree": 0}, "on_each_pair's_order": {"agree": 97, "disagree": 1, "too_close_to_tell": 7}, "mean_difference": 0.115, "mean_absolute_difference_as_percent_of_the_mean_size": 10.5, "mean_absolute_difference_in_changes_between_members_as_percent_of_their_mean_size": 14.0}, "RPBE against r²SCAN": {"on_each_member's_sign": {"agree": 8, "disagree": 0}, "on_each_pair's_order": {"agree": 27, "disagree": 0, "too_close_to_tell": 1}, "mean_difference": -0.03, "mean_absolute_difference_as_percent_of_the_mean_size": 2.8, "mean_absolute_difference_in_changes_between_members_as_percent_of_their_mean_size": 6.5}, "HSE06 against r²SCAN": {"on_each_member's_sign": {"agree": 7, "disagree": 0}, "on_each_pair's_order": {"agree": 19, "disagree": 0, "too_close_to_tell": 2}, "mean_difference": -0.00857, "mean_absolute_difference_as_percent_of_the_mean_size": 1.1, "mean_absolute_difference_in_changes_between_members_as_percent_of_their_mean_size": 1.1}}}, {"quantity": "C 1s binding energy from the Fermi level, in eV", "methods_and_checks": ["Plane-wave PAW DFT in VASP 6.6.1, as the difference of total energies with and without a core hole, corrected on a surface for the hole's periodic images. Each functional takes the same structure, which r²SCAN+rVV10 in our DFT code relaxed, mostly from a learned potential's proposal. Each element's binding energies are tied to one measured line, so the functionals' agreement on their size shows little, and it's their changes between members that test them. The runs have a frozen core, and on our test molecules r²SCAN's 2p shifts of Al, Si, P and S were on average 6 to 7% larger than all-electron PySCF's, by up to 0.6 eV, and some metals' were off by as large a share or more. A small shift whose initial- and final-state parts nearly cancel can be off by a larger one. A member with unlike atoms of an element gives the sort that its note names. Unless the quantity names an element, that atom can be of another element from one member to the next, as the one that binds comes first. Outside metals each face has its own zero, its vacuum level, so a change of binding energy between faces includes that of their potentials, and spectra wouldn't show it as it stands. Members can differ in their site and coverage, and their own records have the known errors."], "members": [{"member": "bare Cu(111)", "note": "1s of C in benzotriazole, bonded to N and 2 C; the mean of 1 at 285.80 and 1 at 286.27 in r²SCAN; its sort is unchecked against measurements", "r²SCAN": 286.03, "RPBE": 285.93, "PBEsol": 286.05}, {"member": "bare Co(0001)", "note": "1s of C in benzotriazole, bonded to H and 2 C, and to 2 Co of the surface; its sort is unchecked against measurements", "r²SCAN": 284.85, "RPBE": 284.86, "PBEsol": 284.95}, {"member": "bare Ru(0001)", "note": "1s of C in benzotriazole, bonded to N and 2 C, and to Ru of the surface; the mean of 1 at 285.36 and 1 at 285.51 in r²SCAN; its sort is unchecked against measurements", "r²SCAN": 285.43, "RPBE": 285.41, "PBEsol": 285.57}, {"member": "Ru(0001), with a quarter layer of O in hcp hollows (2×2)", "note": "1s of C in benzotriazole, bonded to N and 2 C; the mean of 1 at 285.37 and 1 at 285.74 in r²SCAN; its sort is unchecked against measurements", "r²SCAN": 285.55, "RPBE": 285.49, "PBEsol": 285.61}, {"member": "bare Mo(110)", "note": "1s of C in benzotriazole, bonded to H and 2 C, and to Mo of the surface; the mean of 2 at 284.15 and 2 at 284.64 in r²SCAN; its sort is unchecked against measurements", "r²SCAN": 284.4, "RPBE": 284.39, "PBEsol": 284.5}, {"member": "Mo(110), with half a layer of O in threefold hollows (2×1)", "note": "1s of C in benzotriazole, bonded to N and 2 C; its sort is unchecked against measurements", "r²SCAN": 285.64, "RPBE": 285.59, "PBEsol": 285.72}, {"member": "bare W(110)", "note": "1s of C in benzotriazole, bonded to H and 2 C, and to 2 W of the surface; the mean of 1 at 284.58 and 1 at 284.92 in r²SCAN; its sort is unchecked against measurements", "r²SCAN": 284.75, "RPBE": 284.75, "PBEsol": 284.87}, {"member": "bare TiN(100)", "note": "1s of C in benzotriazole, bonded to N and 2 C; the mean of 1 at 286.06 and 1 at 286.50 in r²SCAN; its own record has a doubt; its sort is unchecked against measurements. With a hole in every cell the work function is under 2 eV, so the species probably draws too many electrons.", "r²SCAN": 286.28, "RPBE": 286.16, "PBEsol": 286.3}]}, {"quantity": "shift from free benzotriazole's C bonded to N and 2 C, in eV", "methods_and_checks": ["Plane-wave PAW DFT in VASP 6.6.1, as the difference of total energies with and without a core hole, corrected on a surface for the hole's periodic images. Each functional takes the same structure, which r²SCAN+rVV10 in our DFT code relaxed, mostly from a learned potential's proposal. Each element's binding energies are tied to one measured line, so the functionals' agreement on their size shows little, and it's their changes between members that test them. The runs have a frozen core, and on our test molecules r²SCAN's 2p shifts of Al, Si, P and S were on average 6 to 7% larger than all-electron PySCF's, by up to 0.6 eV, and some metals' were off by as large a share or more. A small shift whose initial- and final-state parts nearly cancel can be off by a larger one. A member with unlike atoms of an element gives the sort that its note names. Unless the quantity names an element, that atom can be of another element from one member to the next, as the one that binds comes first. Outside metals each face has its own zero, its vacuum level, so a change of binding energy between faces includes that of their potentials, and spectra wouldn't show it as it stands. Members can differ in their site and coverage, and their own records have the known errors."], "members": [{"member": "bare Cu(111)", "note": "1s of C in benzotriazole, bonded to N and 2 C; the mean of 1 at -0.52 and 1 at -0.67 in r²SCAN; counted from free benzotriazole's C bonded to N and 2 C (the one at 291.17 eV in r²SCAN, 1.38, 1.40 and 1.41 Å from its heavy neighbours) and free benzotriazole's C bonded to N and 2 C (the one at 291.79 eV in r²SCAN, 1.36, 1.39 and 1.41 Å from its heavy neighbours); its sort is unchecked against measurements", "r²SCAN": -0.6, "RPBE": -0.8, "PBEsol": -0.61}, {"member": "bare Co(0001)", "note": "1s of C in benzotriazole, bonded to N and 2 C, and to Co of the surface; counted from free benzotriazole's C bonded to N and 2 C (the one at 291.17 eV in r²SCAN, 1.38, 1.40 and 1.41 Å from its heavy neighbours); its sort is unchecked against measurements", "r²SCAN": -0.74, "RPBE": -0.88, "PBEsol": -0.68}, {"member": "bare Ru(0001)", "note": "1s of C in benzotriazole, bonded to N and 2 C, and to Ru of the surface; the mean of 1 at -0.77 and 1 at -1.23 in r²SCAN; counted from free benzotriazole's C bonded to N and 2 C (the one at 291.17 eV in r²SCAN, 1.38, 1.40 and 1.41 Å from its heavy neighbours) and free benzotriazole's C bonded to N and 2 C (the one at 291.79 eV in r²SCAN, 1.36, 1.39 and 1.41 Å from its heavy neighbours); its sort is unchecked against measurements", "r²SCAN": -1.0, "RPBE": -1.06, "PBEsol": -0.84}, {"member": "Ru(0001), with a quarter layer of O in hcp hollows (2×2)", "note": "1s of C in benzotriazole, bonded to N and 2 C; the mean of 1 at -0.59 and 1 at -0.84 in r²SCAN; counted from free benzotriazole's C bonded to N and 2 C (the one at 291.17 eV in r²SCAN, 1.38, 1.40 and 1.41 Å from its heavy neighbours) and free benzotriazole's C bonded to N and 2 C (the one at 291.79 eV in r²SCAN, 1.36, 1.39 and 1.41 Å from its heavy neighbours); its sort is unchecked against measurements", "r²SCAN": -0.72, "RPBE": -0.82, "PBEsol": -0.67}, {"member": "bare Mo(110)", "note": "1s of C in benzotriazole, bonded to N and 2 C, and to Mo of the surface; the mean of 1 at -1.12 and 1 at -1.44 in r²SCAN; counted from free benzotriazole's C bonded to N and 2 C (the one at 291.17 eV in r²SCAN, 1.38, 1.40 and 1.41 Å from its heavy neighbours) and free benzotriazole's C bonded to N and 2 C (the one at 291.79 eV in r²SCAN, 1.36, 1.39 and 1.41 Å from its heavy neighbours); its sort is unchecked against measurements", "r²SCAN": -1.28, "RPBE": -1.36, "PBEsol": -1.14}, {"member": "Mo(110), with half a layer of O in threefold hollows (2×1)", "note": "1s of C in benzotriazole, bonded to N and 2 C; counted from free benzotriazole's C bonded to N and 2 C (the one at 291.17 eV in r²SCAN, 1.38, 1.40 and 1.41 Å from its heavy neighbours); its sort is unchecked against measurements. Of its like atoms that share a line, only the one with the hole gives the shift. They differ in the gas, so a step to another member can include a change of atom.", "r²SCAN": -0.43, "RPBE": -0.55, "PBEsol": -0.41}, {"member": "bare W(110)", "note": "1s of C in benzotriazole, bonded to N and 2 C, and to W of the surface; the mean of 1 at -0.82 and 1 at -1.09 in r²SCAN; counted from free benzotriazole's C bonded to N and 2 C (the one at 291.17 eV in r²SCAN, 1.38, 1.40 and 1.41 Å from its heavy neighbours) and free benzotriazole's C bonded to N and 2 C (the one at 291.79 eV in r²SCAN, 1.36, 1.39 and 1.41 Å from its heavy neighbours); its sort is unchecked against measurements", "r²SCAN": -0.96, "RPBE": -1.07, "PBEsol": -0.92}, {"member": "bare TiN(100)", "note": "1s of C in benzotriazole, bonded to N and 2 C; the mean of 1 at -2.41 and 1 at -2.58 in r²SCAN; counted from free benzotriazole's C bonded to N and 2 C (the one at 291.17 eV in r²SCAN, 1.38, 1.40 and 1.41 Å from its heavy neighbours) and free benzotriazole's C bonded to N and 2 C (the one at 291.79 eV in r²SCAN, 1.36, 1.39 and 1.41 Å from its heavy neighbours); its own record has a doubt; its sort is unchecked against measurements. With a hole in every cell the work function is under 2 eV, so the species probably draws too many electrons.", "r²SCAN": -2.5, "RPBE": -2.55, "PBEsol": -2.37}, {"member": "β-Si₃N₄(0001) with 6.0 NH₂ and 6.0 NH per nm²", "note": "1s of C in benzotriazole (which has no bond to the surface), bonded to N and 2 C; the mean of 1 at -1.57 and 1 at -1.77 in r²SCAN; counted from free benzotriazole's C bonded to N and 2 C (the one at 291.17 eV in r²SCAN, 1.38, 1.40 and 1.41 Å from its heavy neighbours) and free benzotriazole's C bonded to N and 2 C (the one at 291.79 eV in r²SCAN, 1.36, 1.39 and 1.41 Å from its heavy neighbours); its sort is unchecked against measurements", "r²SCAN": -1.67, "HSE06": -1.66, "PBEsol": -1.7}, {"member": "hydroxylated α-Al₂O₃(0001), with 15.3 bridging OH per nm²", "note": "1s of C in benzotriazole (which has no bond to the surface), bonded to N and 2 C; the mean of 1 at -1.12 and 1 at -1.33 in r²SCAN; counted from free benzotriazole's C bonded to N and 2 C (the one at 291.17 eV in r²SCAN, 1.38, 1.40 and 1.41 Å from its heavy neighbours) and free benzotriazole's C bonded to N and 2 C (the one at 291.79 eV in r²SCAN, 1.36, 1.39 and 1.41 Å from its heavy neighbours); its sort is unchecked against measurements", "r²SCAN": -1.23, "HSE06": -1.23, "PBEsol": -1.26}, {"member": "hydroxylated monoclinic HfO₂(-111), with 2.3 terminal OH and 2.3 bridging OH per nm²", "note": "1s of C in benzotriazole, bonded to N and 2 C; the mean of 1 at -0.21 and 1 at -0.46 in r²SCAN; counted from free benzotriazole's C bonded to N and 2 C (the one at 291.17 eV in r²SCAN, 1.38, 1.40 and 1.41 Å from its heavy neighbours) and free benzotriazole's C bonded to N and 2 C (the one at 291.79 eV in r²SCAN, 1.36, 1.39 and 1.41 Å from its heavy neighbours); its sort is unchecked against measurements", "r²SCAN": -0.33, "HSE06": -0.31, "PBEsol": -0.38}, {"member": "amorphous SiO₂ with 4.1 OH per nm²", "note": "1s of C in benzotriazole (which has no bond to the surface), bonded to N and 2 C; the mean of 1 at -0.03 and 1 at -0.24 in r²SCAN; counted from free benzotriazole's C bonded to N and 2 C (the one at 291.17 eV in r²SCAN, 1.38, 1.40 and 1.41 Å from its heavy neighbours) and free benzotriazole's C bonded to N and 2 C (the one at 291.79 eV in r²SCAN, 1.36, 1.39 and 1.41 Å from its heavy neighbours); its sort is unchecked against measurements", "r²SCAN": -0.13, "HSE06": -0.14, "PBEsol": -0.19}, {"member": "α-cristobalite SiO₂(101) with 4.9 single silanols per nm²", "note": "1s of C in benzotriazole (which has no bond to the surface), bonded to N and 2 C; the mean of 1 at 0.18 and 1 at -0.03 in r²SCAN; counted from free benzotriazole's C bonded to N and 2 C (the one at 291.17 eV in r²SCAN, 1.38, 1.40 and 1.41 Å from its heavy neighbours) and free benzotriazole's C bonded to N and 2 C (the one at 291.79 eV in r²SCAN, 1.36, 1.39 and 1.41 Å from its heavy neighbours); its sort is unchecked against measurements", "r²SCAN": 0.08, "HSE06": 0.08, "PBEsol": 0.04}, {"member": "amorphous SiO₂ with 4.1 Si–CH₃ per nm²", "note": "1s of C in benzotriazole (which has no bond to the surface), bonded to N and 2 C; the mean of 1 at -1.20 and 1 at -1.32 in r²SCAN; counted from free benzotriazole's C bonded to N and 2 C (the one at 291.17 eV in r²SCAN, 1.38, 1.40 and 1.41 Å from its heavy neighbours) and free benzotriazole's C bonded to N and 2 C (the one at 291.79 eV in r²SCAN, 1.36, 1.39 and 1.41 Å from its heavy neighbours); its sort is unchecked against measurements", "r²SCAN": -1.26, "HSE06": -1.27, "PBEsol": -1.32}, {"member": "α-cristobalite SiO₂(101) with 2.4 OSiMe₃ and 2.4 OH per nm²", "note": "1s of C in benzotriazole (which has no bond to the surface), bonded to N and 2 C; the mean of 1 at -0.65 and 1 at -0.80 in r²SCAN; counted from free benzotriazole's C bonded to N and 2 C (the one at 291.17 eV in r²SCAN, 1.38, 1.40 and 1.41 Å from its heavy neighbours) and free benzotriazole's C bonded to N and 2 C (the one at 291.79 eV in r²SCAN, 1.36, 1.39 and 1.41 Å from its heavy neighbours); its sort is unchecked against measurements", "r²SCAN": -0.73, "HSE06": -0.74, "PBEsol": -0.77}], "agreement": {"margin": 0.1, "all methods": {"on_each_member's_sign": {"agree": 14, "disagree": 0, "too_close_to_tell": 1}, "on_each_pair's_order": {"agree": 94, "disagree": 0, "too_close_to_tell": 11}}, "PBEsol against r²SCAN": {"on_each_member's_sign": {"agree": 14, "disagree": 0, "too_close_to_tell": 1}, "on_each_pair's_order": {"agree": 94, "disagree": 0, "too_close_to_tell": 11}, "mean_difference": 0.0187, "mean_absolute_difference_as_percent_of_the_mean_size": 6.7, "mean_absolute_difference_in_changes_between_members_as_percent_of_their_mean_size": 11.8}, "RPBE against r²SCAN": {"on_each_member's_sign": {"agree": 8, "disagree": 0}, "on_each_pair's_order": {"agree": 24, "disagree": 0, "too_close_to_tell": 4}, "mean_difference": -0.108, "mean_absolute_difference_as_percent_of_the_mean_size": 10.4, "mean_absolute_difference_in_changes_between_members_as_percent_of_their_mean_size": 8.3}, "HSE06 against r²SCAN": {"on_each_member's_sign": {"agree": 6, "disagree": 0, "too_close_to_tell": 1}, "on_each_pair's_order": {"agree": 20, "disagree": 0, "too_close_to_tell": 1}, "mean_difference": 0.0, "mean_absolute_difference_as_percent_of_the_mean_size": 1.1, "mean_absolute_difference_in_changes_between_members_as_percent_of_their_mean_size": 1.7}}}, {"quantity": "shift from free benzotriazole's N bonded to N and C, in eV", "methods_and_checks": ["Plane-wave PAW DFT in VASP 6.6.1, as the difference of total energies with and without a core hole, corrected on a surface for the hole's periodic images. Each functional takes the same structure, which r²SCAN+rVV10 in our DFT code relaxed, mostly from a learned potential's proposal. Each element's binding energies are tied to one measured line, so the functionals' agreement on their size shows little, and it's their changes between members that test them. The runs have a frozen core, and on our test molecules r²SCAN's 2p shifts of Al, Si, P and S were on average 6 to 7% larger than all-electron PySCF's, by up to 0.6 eV, and some metals' were off by as large a share or more. A small shift whose initial- and final-state parts nearly cancel can be off by a larger one. A member with unlike atoms of an element gives the sort that its note names. Unless the quantity names an element, that atom can be of another element from one member to the next, as the one that binds comes first. Outside metals each face has its own zero, its vacuum level, so a change of binding energy between faces includes that of their potentials, and spectra wouldn't show it as it stands. Members can differ in their site and coverage, and their own records have the known errors."], "members": [{"member": "bare Cu(111)", "note": "1s of N in benzotriazole, bonded to N and C, and to Cu of the surface; counted from free benzotriazole's N bonded to N and C; its sort is unchecked against measurements", "r²SCAN": -0.9, "RPBE": -1.06, "PBEsol": -0.78}, {"member": "bare Co(0001)", "note": "1s of N in benzotriazole, bonded to N and C, and to 2 Co of the surface; counted from free benzotriazole's N bonded to N and C; its sort is unchecked against measurements", "r²SCAN": -0.61, "RPBE": -0.76, "PBEsol": -0.49}, {"member": "bare Ru(0001)", "note": "1s of N in benzotriazole, bonded to N and C, and to 2 Ru of the surface; counted from free benzotriazole's N bonded to N and C; its sort is unchecked against measurements", "r²SCAN": -1.27, "RPBE": -1.3, "PBEsol": -1.02}, {"member": "Ru(0001), with a quarter layer of O in hcp hollows (2×2)", "note": "1s of N in benzotriazole, bonded to N and C, and to Ru of the surface; counted from free benzotriazole's N bonded to N and C; its sort is unchecked against measurements", "r²SCAN": -0.93, "RPBE": -0.97, "PBEsol": -0.7}, {"member": "bare Mo(110)", "note": "1s of N in benzotriazole, bonded to C and N, and to 2 Mo of the surface; counted from free benzotriazole's N bonded to N and C; its sort is unchecked against measurements", "r²SCAN": -1.15, "RPBE": -1.18, "PBEsol": -0.9}, {"member": "Mo(110), with half a layer of O in threefold hollows (2×1)", "note": "1s of N in benzotriazole, bonded to N and C, and to 2 Mo of the surface; counted from free benzotriazole's N bonded to N and C; its sort is unchecked against measurements", "r²SCAN": -0.46, "RPBE": -0.5, "PBEsol": -0.24}, {"member": "bare W(110)", "note": "1s of N in benzotriazole, bonded to C and N, and to 2 W of the surface; counted from free benzotriazole's N bonded to N and C; its sort is unchecked against measurements", "r²SCAN": -0.69, "RPBE": -0.76, "PBEsol": -0.55}, {"member": "bare TiN(100)", "note": "1s of N in benzotriazole, bonded to N and C, and to Ti of the surface; counted from free benzotriazole's N bonded to N and C; its sort is unchecked against measurements", "r²SCAN": -3.2, "RPBE": -3.17, "PBEsol": -2.91}, {"member": "β-Si₃N₄(0001) with 6.0 NH₂ and 6.0 NH per nm²", "note": "1s of N in benzotriazole (which has no bond to the surface), bonded to N and C; counted from free benzotriazole's N bonded to N and C; its own record has a doubt; its sort is unchecked against measurements. Its energy was slow to settle, probably as electrons drifted into a level that the hole pulls down, so every functional's value may include some or all of that transfer.", "r²SCAN": -1.68, "HSE06": -1.68, "PBEsol": -1.71}, {"member": "hydroxylated α-Al₂O₃(0001), with 15.3 bridging OH per nm²", "note": "1s of N in benzotriazole (which has no bond to the surface), bonded to N and C; counted from free benzotriazole's N bonded to N and C; its sort is unchecked against measurements", "r²SCAN": -1.18, "HSE06": -1.19, "PBEsol": -1.21}, {"member": "hydroxylated monoclinic HfO₂(-111), with 2.3 terminal OH and 2.3 bridging OH per nm²", "note": "1s of N in benzotriazole, bonded to N and C; counted from free benzotriazole's N bonded to N and C; its sort is unchecked against measurements", "r²SCAN": -0.29, "HSE06": -0.28, "PBEsol": -0.32}, {"member": "amorphous SiO₂ with 4.1 OH per nm²", "note": "1s of N in benzotriazole (which has no bond to the surface), bonded to N and C; counted from free benzotriazole's N bonded to N and C; its sort is unchecked against measurements", "r²SCAN": 0.3, "HSE06": 0.28, "PBEsol": 0.27}, {"member": "α-cristobalite SiO₂(101) with 4.9 single silanols per nm²", "note": "1s of N in benzotriazole (which has no bond to the surface), bonded to N and C; counted from free benzotriazole's N bonded to N and C; its sort is unchecked against measurements", "r²SCAN": 0.3, "HSE06": 0.28, "PBEsol": 0.29}, {"member": "amorphous SiO₂ with 4.1 Si–CH₃ per nm²", "note": "1s of N in benzotriazole (which has no bond to the surface), bonded to N and C; counted from free benzotriazole's N bonded to N and C; its sort is unchecked against measurements", "r²SCAN": -1.26, "HSE06": -1.27, "PBEsol": -1.32}, {"member": "α-cristobalite SiO₂(101) with 2.4 OSiMe₃ and 2.4 OH per nm²", "note": "1s of N in benzotriazole (which has no bond to the surface), bonded to N and C; counted from free benzotriazole's N bonded to N and C; its sort is unchecked against measurements", "r²SCAN": -0.64, "HSE06": -0.67, "PBEsol": -0.68}], "agreement": {"margin": 0.1, "all methods": {"on_each_member's_sign": {"agree": 15, "disagree": 0}, "on_each_pair's_order": {"agree": 93, "disagree": 0, "too_close_to_tell": 12}}, "PBEsol against r²SCAN": {"on_each_member's_sign": {"agree": 15, "disagree": 0}, "on_each_pair's_order": {"agree": 93, "disagree": 0, "too_close_to_tell": 12}, "mean_difference": 0.0927, "mean_absolute_difference_as_percent_of_the_mean_size": 12.4, "mean_absolute_difference_in_changes_between_members_as_percent_of_their_mean_size": 16.5}, "RPBE against r²SCAN": {"on_each_member's_sign": {"agree": 8, "disagree": 0}, "on_each_pair's_order": {"agree": 26, "disagree": 0, "too_close_to_tell": 2}, "mean_difference": -0.0612, "mean_absolute_difference_as_percent_of_the_mean_size": 6.0, "mean_absolute_difference_in_changes_between_members_as_percent_of_their_mean_size": 8.6}, "HSE06 against r²SCAN": {"on_each_member's_sign": {"agree": 7, "disagree": 0}, "on_each_pair's_order": {"agree": 19, "disagree": 0, "too_close_to_tell": 2}, "mean_difference": -0.0114, "mean_absolute_difference_as_percent_of_the_mean_size": 1.8, "mean_absolute_difference_in_changes_between_members_as_percent_of_their_mean_size": 1.7}}}, {"quantity": "shift from free benzotriazole's N bonded to H, C and N, in eV", "methods_and_checks": ["Plane-wave PAW DFT in VASP 6.6.1, as the difference of total energies with and without a core hole, corrected on a surface for the hole's periodic images. Each functional takes the same structure, which r²SCAN+rVV10 in our DFT code relaxed, mostly from a learned potential's proposal. Each element's binding energies are tied to one measured line, so the functionals' agreement on their size shows little, and it's their changes between members that test them. The runs have a frozen core, and on our test molecules r²SCAN's 2p shifts of Al, Si, P and S were on average 6 to 7% larger than all-electron PySCF's, by up to 0.6 eV, and some metals' were off by as large a share or more. A small shift whose initial- and final-state parts nearly cancel can be off by a larger one. A member with unlike atoms of an element gives the sort that its note names. Unless the quantity names an element, that atom can be of another element from one member to the next, as the one that binds comes first. Outside metals each face has its own zero, its vacuum level, so a change of binding energy between faces includes that of their potentials, and spectra wouldn't show it as it stands. Members can differ in their site and coverage, and their own records have the known errors."], "members": [{"member": "bare Cu(111)", "note": "1s of N in benzotriazole, bonded to H, N and C; counted from free benzotriazole's N bonded to H, C and N; its sort is unchecked against measurements", "r²SCAN": -1.03, "RPBE": -1.22, "PBEsol": -1.0}, {"member": "bare Co(0001)", "note": "1s of N in benzotriazole, bonded to H, C and N; counted from free benzotriazole's N bonded to H, C and N; its sort is unchecked against measurements", "r²SCAN": -1.49, "RPBE": -1.63, "PBEsol": -1.42}, {"member": "bare Ru(0001)", "note": "1s of N in benzotriazole, bonded to H, C and N, and to Ru of the surface; counted from free benzotriazole's N bonded to H, C and N; its sort is unchecked against measurements", "r²SCAN": -1.49, "RPBE": -1.53, "PBEsol": -1.29}, {"member": "Ru(0001), with a quarter layer of O in hcp hollows (2×2)", "note": "1s of N in benzotriazole, bonded to H, C and N; counted from free benzotriazole's N bonded to H, C and N; its sort is unchecked against measurements", "r²SCAN": -1.2, "RPBE": -1.28, "PBEsol": -1.11}, {"member": "bare Mo(110)", "note": "1s of N in benzotriazole, bonded to H, C and N, and to Mo of the surface; counted from free benzotriazole's N bonded to H, C and N; its sort is unchecked against measurements", "r²SCAN": -1.74, "RPBE": -1.8, "PBEsol": -1.58}, {"member": "Mo(110), with half a layer of O in threefold hollows (2×1)", "note": "1s of N in benzotriazole, bonded to H, N and C; counted from free benzotriazole's N bonded to H, C and N; its sort is unchecked against measurements", "r²SCAN": -1.34, "RPBE": -1.41, "PBEsol": -1.24}, {"member": "bare W(110)", "note": "1s of N in benzotriazole, bonded to H, C and N, and to W of the surface; counted from free benzotriazole's N bonded to H, C and N; its sort is unchecked against measurements", "r²SCAN": -1.47, "RPBE": -1.56, "PBEsol": -1.4}, {"member": "bare TiN(100)", "note": "1s of N in benzotriazole, bonded to H, C and N; counted from free benzotriazole's N bonded to H, C and N; its sort is unchecked against measurements", "r²SCAN": -3.03, "RPBE": -3.02, "PBEsol": -2.82}, {"member": "β-Si₃N₄(0001) with 6.0 NH₂ and 6.0 NH per nm²", "note": "1s of N in benzotriazole (which has no bond to the surface), bonded to H, N and C; counted from free benzotriazole's N bonded to H, C and N; its sort is unchecked against measurements", "r²SCAN": -2.26, "HSE06": -2.24, "PBEsol": -2.3}, {"member": "hydroxylated α-Al₂O₃(0001), with 15.3 bridging OH per nm²", "note": "1s of N in benzotriazole (which has no bond to the surface), bonded to H, N and C; counted from free benzotriazole's N bonded to H, C and N; its sort is unchecked against measurements", "r²SCAN": -1.77, "HSE06": -1.76, "PBEsol": -1.8}, {"member": "hydroxylated monoclinic HfO₂(-111), with 2.3 terminal OH and 2.3 bridging OH per nm²", "note": "1s of N in benzotriazole, bonded to H, N and C; counted from free benzotriazole's N bonded to H, C and N; its sort is unchecked against measurements", "r²SCAN": -1.05, "HSE06": -1.03, "PBEsol": -1.09}, {"member": "amorphous SiO₂ with 4.1 OH per nm²", "note": "1s of N in benzotriazole (which has no bond to the surface), bonded to H, N and C; counted from free benzotriazole's N bonded to H, C and N; its sort is unchecked against measurements", "r²SCAN": 0.08, "HSE06": 0.09, "PBEsol": 0.01}, {"member": "α-cristobalite SiO₂(101) with 4.9 single silanols per nm²", "note": "1s of N in benzotriazole (which has no bond to the surface), bonded to H, N and C; counted from free benzotriazole's N bonded to H, C and N; its sort is unchecked against measurements", "r²SCAN": -0.19, "HSE06": -0.18, "PBEsol": -0.22}, {"member": "amorphous SiO₂ with 4.1 Si–CH₃ per nm²", "note": "1s of N in benzotriazole (which has no bond to the surface), bonded to H, N and C; counted from free benzotriazole's N bonded to H, C and N; its sort is unchecked against measurements", "r²SCAN": -1.47, "HSE06": -1.51, "PBEsol": -1.54}, {"member": "α-cristobalite SiO₂(101) with 2.4 OSiMe₃ and 2.4 OH per nm²", "note": "1s of N in benzotriazole (which has no bond to the surface), bonded to H, N and C; counted from free benzotriazole's N bonded to H, C and N; its sort is unchecked against measurements", "r²SCAN": -0.91, "HSE06": -0.91, "PBEsol": -0.97}], "agreement": {"margin": 0.1, "all methods": {"on_each_member's_sign": {"agree": 14, "disagree": 0, "too_close_to_tell": 1}, "on_each_pair's_order": {"agree": 92, "disagree": 0, "too_close_to_tell": 13}}, "PBEsol against r²SCAN": {"on_each_member's_sign": {"agree": 14, "disagree": 0, "too_close_to_tell": 1}, "on_each_pair's_order": {"agree": 93, "disagree": 0, "too_close_to_tell": 12}, "mean_difference": 0.0393, "mean_absolute_difference_as_percent_of_the_mean_size": 6.2, "mean_absolute_difference_in_changes_between_members_as_percent_of_their_mean_size": 13.7}, "RPBE against r²SCAN": {"on_each_member's_sign": {"agree": 8, "disagree": 0}, "on_each_pair's_order": {"agree": 24, "disagree": 0, "too_close_to_tell": 4}, "mean_difference": -0.0825, "mean_absolute_difference_as_percent_of_the_mean_size": 5.3, "mean_absolute_difference_in_changes_between_members_as_percent_of_their_mean_size": 11.6}, "HSE06 against r²SCAN": {"on_each_member's_sign": {"agree": 6, "disagree": 0, "too_close_to_tell": 1}, "on_each_pair's_order": {"agree": 21, "disagree": 0}, "mean_difference": 0.00429, "mean_absolute_difference_as_percent_of_the_mean_size": 1.4, "mean_absolute_difference_in_changes_between_members_as_percent_of_their_mean_size": 2.0}}}, {"quantity": "shift from free benzotriazole's C bonded to H and 2 C, in eV", "methods_and_checks": ["Plane-wave PAW DFT in VASP 6.6.1, as the difference of total energies with and without a core hole, corrected on a surface for the hole's periodic images. Each functional takes the same structure, which r²SCAN+rVV10 in our DFT code relaxed, mostly from a learned potential's proposal. Each element's binding energies are tied to one measured line, so the functionals' agreement on their size shows little, and it's their changes between members that test them. The runs have a frozen core, and on our test molecules r²SCAN's 2p shifts of Al, Si, P and S were on average 6 to 7% larger than all-electron PySCF's, by up to 0.6 eV, and some metals' were off by as large a share or more. A small shift whose initial- and final-state parts nearly cancel can be off by a larger one. A member with unlike atoms of an element gives the sort that its note names. Unless the quantity names an element, that atom can be of another element from one member to the next, as the one that binds comes first. Outside metals each face has its own zero, its vacuum level, so a change of binding energy between faces includes that of their potentials, and spectra wouldn't show it as it stands. Members can differ in their site and coverage, and their own records have the known errors."], "members": [{"member": "bare Cu(111)", "note": "1s of C in benzotriazole, bonded to H and 2 C; counted from free benzotriazole's C bonded to H and 2 C (the mean of 4 such atoms, at 290.61 eV in r²SCAN, which lie from 290.48 to 290.77); its sort is unchecked against measurements", "r²SCAN": -1.25, "RPBE": -1.43, "PBEsol": -1.21}, {"member": "bare Co(0001)", "note": "1s of C in benzotriazole, bonded to H and 2 C, and to 2 Co of the surface; counted from free benzotriazole's C bonded to H and 2 C (the one at 290.57 eV in r²SCAN, 1.38 and 1.40 Å from its heavy neighbours); its sort is unchecked against measurements", "r²SCAN": -0.7, "RPBE": -0.8, "PBEsol": -0.59}, {"member": "bare Ru(0001)", "note": "1s of C in benzotriazole, bonded to H and 2 C, and to Ru of the surface; counted from free benzotriazole's C bonded to H and 2 C (the one at 290.77 eV in r²SCAN, 1.38 and 1.39 Å from its heavy neighbours); its sort is unchecked against measurements. Of its like atoms that share a line, only the one with the hole gives the shift. They differ in the gas, so a step to another member can include a change of atom.", "r²SCAN": -1.45, "RPBE": -1.48, "PBEsol": -1.28}, {"member": "Ru(0001), with a quarter layer of O in hcp hollows (2×2)", "note": "1s of C in benzotriazole, bonded to H and 2 C; counted from free benzotriazole's C bonded to H and 2 C (the mean of 4 such atoms, at 290.61 eV in r²SCAN, which lie from 290.48 to 290.77); its sort is unchecked against measurements", "r²SCAN": -1.45, "RPBE": -1.54, "PBEsol": -1.37}, {"member": "bare Mo(110)", "note": "1s of C in benzotriazole, bonded to H and 2 C, and to Mo of the surface; the mean of 2 at -1.70 and 2 at -1.32 in r²SCAN; counted from free benzotriazole's C bonded to H and 2 C (the one at 290.48 eV in r²SCAN, 1.38 and 1.41 Å from its heavy neighbours) and free benzotriazole's C bonded to H and 2 C (the mean of 2 such atoms, at 290.59 eV in r²SCAN, which lie from 290.57 to 290.62); its sort is unchecked against measurements. Of its like atoms that share a line, only the one with the hole gives the shift. They differ in the gas, so a step to another member can include a change of atom.", "r²SCAN": -1.51, "RPBE": -1.58, "PBEsol": -1.38}, {"member": "Mo(110), with half a layer of O in threefold hollows (2×1)", "note": "1s of C in benzotriazole, bonded to H and 2 C; counted from free benzotriazole's C bonded to H and 2 C (the mean of 4 such atoms, at 290.61 eV in r²SCAN, which lie from 290.48 to 290.77); its sort is unchecked against measurements", "r²SCAN": -1.27, "RPBE": -1.38, "PBEsol": -1.23}, {"member": "bare W(110)", "note": "1s of C in benzotriazole, bonded to H and 2 C, and to 2 W of the surface; the mean of 1 at -1.12 and 1 at -0.74 in r²SCAN; counted from free benzotriazole's C bonded to H and 2 C (the one at 290.62 eV in r²SCAN, 1.38 and 1.41 Å from its heavy neighbours) and free benzotriazole's C bonded to H and 2 C (the one at 290.57 eV in r²SCAN, 1.38 and 1.40 Å from its heavy neighbours); its sort is unchecked against measurements", "r²SCAN": -0.93, "RPBE": -1.04, "PBEsol": -0.89}, {"member": "bare TiN(100)", "note": "1s of C in benzotriazole, bonded to H and 2 C; counted from free benzotriazole's C bonded to H and 2 C (the mean of 4 such atoms, at 290.61 eV in r²SCAN, which lie from 290.48 to 290.77); its sort is unchecked against measurements", "r²SCAN": -3.36, "RPBE": -3.38, "PBEsol": -3.19}, {"member": "β-Si₃N₄(0001) with 6.0 NH₂ and 6.0 NH per nm²", "note": "1s of C in benzotriazole (which has no bond to the surface), bonded to H and 2 C; counted from free benzotriazole's C bonded to H and 2 C (the mean of 4 such atoms, at 290.61 eV in r²SCAN, which lie from 290.48 to 290.77); its sort is unchecked against measurements", "r²SCAN": -1.52, "HSE06": -1.49, "PBEsol": -1.55}, {"member": "hydroxylated α-Al₂O₃(0001), with 15.3 bridging OH per nm²", "note": "1s of C in benzotriazole (which has no bond to the surface), bonded to H and 2 C; counted from free benzotriazole's C bonded to H and 2 C (the mean of 4 such atoms, at 290.61 eV in r²SCAN, which lie from 290.48 to 290.77); its sort is unchecked against measurements", "r²SCAN": -1.08, "HSE06": -1.07, "PBEsol": -1.11}, {"member": "hydroxylated monoclinic HfO₂(-111), with 2.3 terminal OH and 2.3 bridging OH per nm²", "note": "1s of C in benzotriazole, bonded to H and 2 C; counted from free benzotriazole's C bonded to H and 2 C (the mean of 4 such atoms, at 290.61 eV in r²SCAN, which lie from 290.48 to 290.77); its sort is unchecked against measurements", "r²SCAN": -0.23, "HSE06": -0.2, "PBEsol": -0.28}, {"member": "amorphous SiO₂ with 4.1 OH per nm²", "note": "1s of C in benzotriazole (which has no bond to the surface), bonded to H and 2 C; counted from free benzotriazole's C bonded to H and 2 C (the mean of 4 such atoms, at 290.61 eV in r²SCAN, which lie from 290.48 to 290.77); its sort is unchecked against measurements", "r²SCAN": -0.56, "HSE06": -0.57, "PBEsol": -0.63}, {"member": "α-cristobalite SiO₂(101) with 4.9 single silanols per nm²", "note": "1s of C in benzotriazole (which has no bond to the surface), bonded to H and 2 C; counted from free benzotriazole's C bonded to H and 2 C (the mean of 4 such atoms, at 290.61 eV in r²SCAN, which lie from 290.48 to 290.77); its sort is unchecked against measurements", "r²SCAN": -0.03, "HSE06": -0.02, "PBEsol": -0.06}, {"member": "amorphous SiO₂ with 4.1 Si–CH₃ per nm²", "note": "1s of C in benzotriazole (which has no bond to the surface), bonded to H and 2 C; counted from free benzotriazole's C bonded to H and 2 C (the mean of 4 such atoms, at 290.61 eV in r²SCAN, which lie from 290.48 to 290.77); its sort is unchecked against measurements", "r²SCAN": -1.31, "HSE06": -1.31, "PBEsol": -1.37}, {"member": "α-cristobalite SiO₂(101) with 2.4 OSiMe₃ and 2.4 OH per nm²", "note": "1s of C in benzotriazole (which has no bond to the surface), bonded to H and 2 C; counted from free benzotriazole's C bonded to H and 2 C (the mean of 4 such atoms, at 290.61 eV in r²SCAN, which lie from 290.48 to 290.77); its sort is unchecked against measurements", "r²SCAN": -0.69, "HSE06": -0.68, "PBEsol": -0.73}], "agreement": {"margin": 0.1, "all methods": {"on_each_member's_sign": {"agree": 14, "disagree": 0, "too_close_to_tell": 1}, "on_each_pair's_order": {"agree": 87, "disagree": 0, "too_close_to_tell": 18}}, "PBEsol against r²SCAN": {"on_each_member's_sign": {"agree": 14, "disagree": 0, "too_close_to_tell": 1}, "on_each_pair's_order": {"agree": 87, "disagree": 0, "too_close_to_tell": 18}, "mean_difference": 0.0313, "mean_absolute_difference_as_percent_of_the_mean_size": 6.3, "mean_absolute_difference_in_changes_between_members_as_percent_of_their_mean_size": 12.1}, "RPBE against r²SCAN": {"on_each_member's_sign": {"agree": 8, "disagree": 0}, "on_each_pair's_order": {"agree": 22, "disagree": 0, "too_close_to_tell": 6}, "mean_difference": -0.0888, "mean_absolute_difference_as_percent_of_the_mean_size": 6.0, "mean_absolute_difference_in_changes_between_members_as_percent_of_their_mean_size": 7.4}, "HSE06 against r²SCAN": {"on_each_member's_sign": {"agree": 6, "disagree": 0, "too_close_to_tell": 1}, "on_each_pair's_order": {"agree": 21, "disagree": 0}, "mean_difference": 0.0114, "mean_absolute_difference_as_percent_of_the_mean_size": 1.8, "mean_absolute_difference_in_changes_between_members_as_percent_of_their_mean_size": 2.5}}}, {"quantity": "shift from the substrate's own line, of a surface atom that the species has changed, in eV", "methods_and_checks": ["Plane-wave PAW DFT in VASP 6.6.1, as the difference of total energies with and without a core hole, corrected on a surface for the hole's periodic images. Each functional takes the same structure, which r²SCAN+rVV10 in our DFT code relaxed, mostly from a learned potential's proposal. Each element's binding energies are tied to one measured line, so the functionals' agreement on their size shows little, and it's their changes between members that test them. The runs have a frozen core, and on our test molecules r²SCAN's 2p shifts of Al, Si, P and S were on average 6 to 7% larger than all-electron PySCF's, by up to 0.6 eV, and some metals' were off by as large a share or more. A small shift whose initial- and final-state parts nearly cancel can be off by a larger one. A member with unlike atoms of an element gives the sort that its note names. Unless the quantity names an element, that atom can be of another element from one member to the next, as the one that binds comes first. Outside metals each face has its own zero, its vacuum level, so a change of binding energy between faces includes that of their potentials, and spectra wouldn't show it as it stands. Members can differ in their site and coverage, and their own records have the known errors."], "members": [{"member": "bare Cu(111)", "note": "2p3/2 of surface Cu bonded to 9 Cu, and to N of the species; its sort is unchecked against measurements", "r²SCAN": -0.16, "RPBE": -0.16, "PBEsol": -0.16}, {"member": "bare Co(0001)", "note": "2p3/2 of surface Co bonded to 9 Co, and to 2 C of the species; its own record has a doubt; its sort is unchecked against measurements", "r²SCAN": -0.12, "RPBE": -0.14, "PBEsol": -0.15}, {"member": "bare Ru(0001)", "note": "3d5/2 of surface Ru bonded to 9 Ru, and to N of the species; its sort is unchecked against measurements", "r²SCAN": -0.28, "RPBE": -0.27, "PBEsol": -0.24}, {"member": "Ru(0001), with a quarter layer of O in hcp hollows (2×2)", "note": "3d5/2 of surface Ru bonded to 9 Ru, and to N of the species; its sort is unchecked against measurements", "r²SCAN": -0.27, "RPBE": -0.25, "PBEsol": -0.23}, {"member": "bare Mo(110)", "note": "3d5/2 of surface Mo bonded to 10 Mo, and to N of the species; its sort is unchecked against measurements", "r²SCAN": -0.04, "RPBE": -0.07, "PBEsol": -0.06}, {"member": "Mo(110), with half a layer of O in threefold hollows (2×1)", "note": "3d5/2 of surface Mo bonded to O and 10 Mo, and to N of the species; its sort is unchecked against measurements", "r²SCAN": 0.14, "RPBE": 0.12, "PBEsol": 0.12}, {"member": "bare W(110)", "note": "4f7/2 of surface W bonded to 10 W, and to N of the species; its sort is unchecked against measurements", "r²SCAN": -0.06, "RPBE": -0.06, "PBEsol": -0.05}, {"member": "bare TiN(100)", "note": "2p3/2 of surface Ti bonded to 5 N, and to N of the species; its sort is unchecked against measurements", "r²SCAN": 0.12, "RPBE": 0.09, "PBEsol": 0.08}, {"member": "hydroxylated monoclinic HfO₂(-111), with 2.3 terminal OH and 2.3 bridging OH per nm²", "note": "4f7/2 of surface Hf bonded to 6 O, and to N of the species; its sort is unchecked against measurements", "r²SCAN": 0.11, "HSE06": 0.13, "PBEsol": 0.1}], "agreement": {"margin": 0.1, "all methods": {"on_each_member's_sign": {"agree": 5, "disagree": 0, "too_close_to_tell": 4}, "on_each_pair's_order": {"agree": 22, "disagree": 0, "too_close_to_tell": 14}}, "PBEsol against r²SCAN": {"on_each_member's_sign": {"agree": 5, "disagree": 0, "too_close_to_tell": 4}, "on_each_pair's_order": {"agree": 22, "disagree": 0, "too_close_to_tell": 14}, "mean_difference": -0.00333, "mean_absolute_difference_as_percent_of_the_mean_size": 16.2, "mean_absolute_difference_in_changes_between_members_as_percent_of_their_mean_size": 17.6}, "RPBE against r²SCAN": {"on_each_member's_sign": {"agree": 5, "disagree": 0, "too_close_to_tell": 3}, "on_each_pair's_order": {"agree": 19, "disagree": 0, "too_close_to_tell": 9}, "mean_difference": -0.00875, "mean_absolute_difference_as_percent_of_the_mean_size": 10.9, "mean_absolute_difference_in_changes_between_members_as_percent_of_their_mean_size": 11.9}}}, {"quantity": "N 1s binding energy from the clean face's vacuum level, in eV", "methods_and_checks": ["Plane-wave PAW DFT in VASP 6.6.1, as the difference of total energies with and without a core hole, corrected on a surface for the hole's periodic images. Each functional takes the same structure, which r²SCAN+rVV10 in our DFT code relaxed, mostly from a learned potential's proposal. Each element's binding energies are tied to one measured line, so the functionals' agreement on their size shows little, and it's their changes between members that test them. The runs have a frozen core, and on our test molecules r²SCAN's 2p shifts of Al, Si, P and S were on average 6 to 7% larger than all-electron PySCF's, by up to 0.6 eV, and some metals' were off by as large a share or more. A small shift whose initial- and final-state parts nearly cancel can be off by a larger one. A member with unlike atoms of an element gives the sort that its note names. Unless the quantity names an element, that atom can be of another element from one member to the next, as the one that binds comes first. Outside metals each face has its own zero, its vacuum level, so a change of binding energy between faces includes that of their potentials, and spectra wouldn't show it as it stands. Members can differ in their site and coverage, and their own records have the known errors."], "members": [{"member": "β-Si₃N₄(0001) with 6.0 NH₂ and 6.0 NH per nm²", "note": "1s of N in benzotriazole (which has no bond to the surface), bonded to H, N and C; its sort is unchecked against measurements", "r²SCAN": 404.66, "HSE06": 404.73, "PBEsol": 404.68}, {"member": "hydroxylated α-Al₂O₃(0001), with 15.3 bridging OH per nm²", "note": "1s of N in benzotriazole (which has no bond to the surface), bonded to H, N and C; its sort is unchecked against measurements", "r²SCAN": 405.15, "HSE06": 405.21, "PBEsol": 405.18}, {"member": "hydroxylated monoclinic HfO₂(-111), with 2.3 terminal OH and 2.3 bridging OH per nm²", "note": "1s of N in benzotriazole, bonded to 2 N, and to Hf of the surface; its sort is unchecked against measurements", "r²SCAN": 406.05, "HSE06": 406.19, "PBEsol": 406.09}, {"member": "amorphous SiO₂ with 4.1 OH per nm²", "note": "1s of N in benzotriazole (which has no bond to the surface), bonded to H, N and C; its sort is unchecked against measurements", "r²SCAN": 407.0, "HSE06": 407.06, "PBEsol": 406.99}, {"member": "α-cristobalite SiO₂(101) with 4.9 single silanols per nm²", "note": "1s of N in benzotriazole (which has no bond to the surface), bonded to 2 N; its sort is unchecked against measurements", "r²SCAN": 406.34, "HSE06": 406.46, "PBEsol": 406.39}, {"member": "amorphous SiO₂ with 4.1 Si–CH₃ per nm²", "note": "1s of N in benzotriazole (which has no bond to the surface), bonded to H, N and C; its sort is unchecked against measurements", "r²SCAN": 405.46, "HSE06": 405.47, "PBEsol": 405.44}, {"member": "α-cristobalite SiO₂(101) with 2.4 OSiMe₃ and 2.4 OH per nm²", "note": "1s of N in benzotriazole (which has no bond to the surface), bonded to H, N and C; its sort is unchecked against measurements", "r²SCAN": 406.01, "HSE06": 406.07, "PBEsol": 406.01}]}, {"quantity": "C 1s binding energy from the clean face's vacuum level, in eV", "methods_and_checks": ["Plane-wave PAW DFT in VASP 6.6.1, as the difference of total energies with and without a core hole, corrected on a surface for the hole's periodic images. Each functional takes the same structure, which r²SCAN+rVV10 in our DFT code relaxed, mostly from a learned potential's proposal. Each element's binding energies are tied to one measured line, so the functionals' agreement on their size shows little, and it's their changes between members that test them. The runs have a frozen core, and on our test molecules r²SCAN's 2p shifts of Al, Si, P and S were on average 6 to 7% larger than all-electron PySCF's, by up to 0.6 eV, and some metals' were off by as large a share or more. A small shift whose initial- and final-state parts nearly cancel can be off by a larger one. A member with unlike atoms of an element gives the sort that its note names. Unless the quantity names an element, that atom can be of another element from one member to the next, as the one that binds comes first. Outside metals each face has its own zero, its vacuum level, so a change of binding energy between faces includes that of their potentials, and spectra wouldn't show it as it stands. Members can differ in their site and coverage, and their own records have the known errors."], "members": [{"member": "β-Si₃N₄(0001) with 6.0 NH₂ and 6.0 NH per nm²", "note": "1s of C in benzotriazole (which has no bond to the surface), bonded to N and 2 C; the mean of 1 at 289.60 and 1 at 290.02 in r²SCAN; its sort is unchecked against measurements", "r²SCAN": 289.81, "HSE06": 289.89, "PBEsol": 289.88}, {"member": "hydroxylated α-Al₂O₃(0001), with 15.3 bridging OH per nm²", "note": "1s of C in benzotriazole (which has no bond to the surface), bonded to N and 2 C; the mean of 1 at 290.05 and 1 at 290.46 in r²SCAN; its sort is unchecked against measurements", "r²SCAN": 290.26, "HSE06": 290.33, "PBEsol": 290.32}, {"member": "hydroxylated monoclinic HfO₂(-111), with 2.3 terminal OH and 2.3 bridging OH per nm²", "note": "1s of C in benzotriazole, bonded to N and 2 C; the mean of 1 at 290.96 and 1 at 291.34 in r²SCAN; its sort is unchecked against measurements", "r²SCAN": 291.15, "HSE06": 291.24, "PBEsol": 291.2}, {"member": "amorphous SiO₂ with 4.1 OH per nm²", "note": "1s of C in benzotriazole (which has no bond to the surface), bonded to N and 2 C; the mean of 1 at 291.14 and 1 at 291.55 in r²SCAN; its sort is unchecked against measurements", "r²SCAN": 291.35, "HSE06": 291.41, "PBEsol": 291.39}, {"member": "α-cristobalite SiO₂(101) with 4.9 single silanols per nm²", "note": "1s of C in benzotriazole (which has no bond to the surface), bonded to N and 2 C; the mean of 1 at 291.35 and 1 at 291.77 in r²SCAN; its sort is unchecked against measurements", "r²SCAN": 291.56, "HSE06": 291.63, "PBEsol": 291.62}, {"member": "amorphous SiO₂ with 4.1 Si–CH₃ per nm²", "note": "1s of C in benzotriazole (which has no bond to the surface), bonded to N and 2 C; the mean of 1 at 289.97 and 1 at 290.48 in r²SCAN; its sort is unchecked against measurements", "r²SCAN": 290.22, "HSE06": 290.28, "PBEsol": 290.26}, {"member": "α-cristobalite SiO₂(101) with 2.4 OSiMe₃ and 2.4 OH per nm²", "note": "1s of C in benzotriazole (which has no bond to the surface), bonded to N and 2 C; the mean of 1 at 290.52 and 1 at 290.99 in r²SCAN; its sort is unchecked against measurements", "r²SCAN": 290.75, "HSE06": 290.82, "PBEsol": 290.81}], "agreement": {"margin": 0.1, "all methods": {"on_each_member's_sign": {"agree": 7, "disagree": 0}, "on_each_pair's_order": {"agree": 20, "disagree": 0, "too_close_to_tell": 1}}, "HSE06 against r²SCAN": {"on_each_member's_sign": {"agree": 7, "disagree": 0}, "on_each_pair's_order": {"agree": 20, "disagree": 0, "too_close_to_tell": 1}, "mean_difference": 0.0714, "mean_absolute_difference_as_percent_of_the_mean_size": 0.0, "mean_absolute_difference_in_changes_between_members_as_percent_of_their_mean_size": 1.5}, "PBEsol against r²SCAN": {"on_each_member's_sign": {"agree": 7, "disagree": 0}, "on_each_pair's_order": {"agree": 20, "disagree": 0, "too_close_to_tell": 1}, "mean_difference": 0.0543, "mean_absolute_difference_as_percent_of_the_mean_size": 0.0, "mean_absolute_difference_in_changes_between_members_as_percent_of_their_mean_size": 1.7}}}]}